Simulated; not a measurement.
{"formula": "Y2RuIn3", "space_group": "P6_3/mmc", "property": "optical response and colour of a metal", "method": {"name": "r²SCAN", "program": "dft", "known_error": "In our tests on 21 metals, its reflectance near 633 nm missed the measured one by 4 percentage points in the median, but by 19 to 28 in copper, TiN and AuAl₂, and in an earlier test by 38 in VN."}, "notes": ["The spectrum is that of independent particles, without local fields or spin–orbit coupling. The free electrons' damping isn't calculated, but taken as 0.1 eV. The transitions between bands are smeared by 0.1 eV, and their lifetimes, which would smooth peaks and dips, are left out.", "A reflectance is a flat surface's at normal incidence, and the colour is that of its mirror reflection in daylight. They and ε are means over polarisations. The film is free-standing and has that mean ε, and the sunlight is AM1.5G. The sphere is far smaller than the wavelength, and a value for a range is a mean over photon energy.", "The lowest plasmon is taken as the first energy at which ε₁ rises through zero with an ε₂ under 2, or under 5 if that zero is sharp. The strongest peak of energy loss can lie far higher. Over 8 eV ε₁ often grazes zero, so the plasmon can be many eV wide, and another zero could have counted. Its energy hasn't been tested against measurement."], "structure": {"cell": {"a": 5.823, "c": 9.178}, "sites": [["Y", "4f", "1/3", "2/3", 0.0527], ["Ru", "2a", 0, 0, 0], ["In", "6h", 0.8349, 0.6698, 0.25]], "relaxed_in": "r²SCAN", "starting_structure": "a calculated one from the Alexandria database"}, "values": {"unscreened_plasma_energy_of_free_electrons_eV": 2.11, "least_unscreened_plasma_energy_over_polarisations_eV": 1.98, "polarisation_of_plasmon_and_onset": "none, as they are those of the mean ε", "lowest_plasmon_eV": 13.04, "interband_onset_eV": null, "reflectance_percent": {"450 nm": 48, "550 nm": 50, "633 nm": 50, "650 nm": 51}, "permittivity_at_633_nm": {"ε1": 3.5, "ε2": 19}, "interband_ε2": {"0.5 eV": 29, "0.75 eV": 36, "1 eV": 42, "1.25 eV": 26, "1.5 eV": 27, "2 eV": 19, "3 eV": 16, "5 eV": 9.6}, "colour_CIELAB": {"L*": 76, "a*": -1, "b*": 1, "C*": 2}, "sunlight_absorbed_by_an_opaque_piece_percent": 46, "daylight_through_a_10_nm_film_percent": 24, "width_of_hyperbolic_range_eV": 0.0, "absorption_of_a_small_sphere_in_water_um2_per_um3": {"400 to 700 nm": 14, "700 to 1350 nm": 4.7}, "mean_interband_ε2_from_800_to_2500_nm": 32}, "ground_state": {"method": "r²SCAN", "program": "dft", "energy_above_hull_meV_per_atom": 52, "magnetic_order": "none"}, "notes_on_the_results": {"notes": ["The free electrons' plasma energy is 2.11 eV (2.2 across c and 2.0 along c). The mean ε₁ first rises through zero at 0.33 eV, but with an ε₂ of 56 that is too damped to count as a plasmon. The lowest zero that is sharp, or has little loss, is the plasmon at 13.04 eV.", "Up to 8 eV, the mean ε₂ of the transitions between bands has a local peak of 43 at 0.9 eV. It is already over 1 at 0.3 eV, the lowest energy that is looked at, so no onset is given. A clear window, in which it stays under 1 just above the plasmon, is looked for only where the plasmon lies under 5 eV.", "At 633 nm, depending on the polarisation, it reflects 51% across c and 49% along c, a contrast of 2 points.", "The absorption of a small sphere of it in water has no strong, clear peak between 0.5 and 5 eV, but rises to 52 μm² per μm³ by 5 eV. The sphere's plasmon needs ε₁ near −3.5 and a small ε₂.", "From 2.86 eV to 4.78 eV, ε₁ is negative for one polarisation and positive for another, and that is the widest of several such stretches. But to count as hyperbolic it has to be larger in size than ε₂ in both, and no such range is 0.05 eV wide. Within that stretch it comes nearest at 3.68 eV, where ε is −2.1 + 11i across c and 1.9 + 11i along c."]}, "run_times": {"this_property": ["r²SCAN single point with independent-particle optics (12 atoms, 320 k-points, 184 bands, k·p interpolation between the k-points): 95 s on 4 vCPUs (AMD EPYC)."]}}